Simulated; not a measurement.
{"formula": "Hg3ZnS4", "space_group": "P-43m", "property": "point defect", "of": {"defect": "interstitial H"}, "method": {"name": "DD-RSH-CAM supercell at one k-point, with the atoms held where r²SCAN+rVV10 left them after a search in PBEsol, and corrected for its size", "program": "VASP 6.6.1, with our DFT code for the band gap and the permittivities, and pydefect 0.10.1 for the correction", "known_error": "Hydrogen's levels were 0.13 eV from measured ones on average in eight semiconductors."}, "notes": ["Those differ slightly, which adds to the error of any difference between the runs, and can by itself fail a check.", "Charges from +1 to −1 were calculated, in a supercell of 48 atoms whose images lie 10.0 Å apart. There, at one mean-value k-point, away from Γ, VASP relaxed eleven defect structures with PBEsol, and then, with r²SCAN+rVV10, the best at each charge that the defect held. A relaxation stops, often at its first step in the second functional, once it is predicted to gain under 4 meV more in the first or 8 meV in the second, and that gain is counted. One that runs out of steps may have up to 50 meV left. The size correction (after Kumagai and Oba) uses a static permittivity of 18.5, from our DFT code's perturbation theory with r²SCAN. That functional gives this crystal a direct gap of only 0.44 eV, so the permittivity is a rough one, from a coarse k-mesh that avoids the points of high symmetry.", "Only its likeliest places were calculated, so a lower one may have been missed. Only the nearest neighbours are listed, so longer bonds may be left out.", "A shallow level's depth isn't the hybrid's own, since the model takes its mass and permittivity from the study in r²SCAN."], "caution": "The crystal's structure or ground state is in some doubt; see the notes after the results.", "values": {"host_band_gap_eV": 1.28, "stable_charges": [1, 0], "transition_levels": [{"charges": "+1/0", "above_valence_band_eV": 1.28, "below_conduction_band_eV": 0.0, "kind": "shallow donor"}]}, "structure": {"cell": {"a": 5.757}, "sites": [["Hg", "3c", 0, 0.5, 0.5], ["Zn", "1a", 0, 0, 0], ["S", "4e", 0.2343, 0.2343, 0.2343]], "relaxed_in": "r²SCAN+rVV10", "starting_structure": "a calculated one from the Alexandria database"}, "ground_state": {"method": "r²SCAN+rVV10", "program": "our DFT code", "energy_above_hull_meV_per_atom": 42, "magnetic_order": "none"}, "notes_on_the_results": {"notes": ["VASP then ran DD-RSH-CAM on two of the defect's structures and on the perfect cell, with the atoms held. Those are the states that were stable in r²SCAN or might become so, and the hybrid hasn't tested any other charge. The valence-band top is the perfect cell's highest level, moved by r²SCAN's step from its k-point to the true top, and the gap of 1.3 eV is DD-RSH-CAM's by our DFT code. These values leave out spin–orbit coupling, which narrows the ground state's gap by 0.04 eV. DD-RSH-CAM's share of exact exchange falls from 100% at short range to 12% at long range, which is the inverse of the crystal's electronic permittivity, and is half way between at 0.4 Å.", "As the Fermi level rises through the gap, the defect's charge goes from +1 to 0. (+1/0) is shallow: no deeper state of its electron was found, and a hydrogen-like model with a calculated band mass of 0.085 free-electron masses binds it by under 0.01 eV. No negative state was found to be stable in the gap.", "Counting from the valence-band top, the study from r²SCAN+rVV10's energies, in HSE06's gap of 1.0 eV, has (+1/0) shallow, under 0.01 eV from the conduction-band bottom by a hydrogen-like model.", "At a charge of +1, it has 1 S at 1.35 Å, and one Hg atom has moved 0.8 Å away from it.", "The remaining notes are on the crystal's structure and ground state.", "In r²SCAN+rVV10, a gap as narrow as this crystal's is often half the real one, or less."]}, "run_times": {"this_property": ["Our DFT code, r²SCAN DFPT permittivity and Born charges with their ground state (8 atoms, 256 k-points, further k-points of its own for the field's response): 1.7 min on 4 vCPUs (AMD EPYC 7R13).", "Our DFT code, RPA@r²SCAN dielectric matrix at one q-point with its ground state (8 atoms, 4 k-points, 796 empty bands, 150 eV screening cutoff): 12 s on 16 vCPUs (AMD EPYC).", "Our DFT code, DD-RSH-CAM single point (8 atoms, 5×5×5 k-mesh): 31 s on 16 vCPUs (AMD EPYC).", "Our DFT code, DD-RSH-CAM's screened stand-in single point with band energies (8 atoms, 5×5×5 k-mesh, bands at 2 k-points): 64 s on 16 vCPUs (AMD EPYC).", "Our DFT code, r²SCAN single point, 2 runs (8 atoms): 4 s (54 k-points) and 6 s (256 k-points) on 4 vCPUs (AMD EPYC).", "Our DFT code, r²SCAN single point with band energies, 3 runs (8 atoms): from 5 s (128 k-points, bands at 2 k-points) to 12 s (128 k-points, bands at 48 k-points) on 4 vCPUs (AMD EPYC), summing to 25 s.", "Our DFT code, HSE06 single point with band energies (8 atoms, 5×5×5 k-mesh, bands at 2 k-points): 45 s on 16 vCPUs (AMD EPYC).", "Our DFT code, r²SCAN DFPT permittivity and Born charges with their ground state (8 atoms, 54 k-points): 1.7 min on 4 vCPUs (AMD EPYC).", "Our DFT code, r²SCAN DFPT Γ-point phonons with their ground state (8 atoms, 54 k-points): 9.4 min on 4 vCPUs (AMD EPYC).", "pydefect, finite-size charge corrections, 13 runs: 2 to 4 s each on 4 vCPUs (AMD EPYC), summing to 30 s.", "Its runs, timed or not, include those on the perfect crystal, and the semilocal search for the defect's structures."]}}